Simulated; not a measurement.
{"formula": "V2AlC", "space_group": "P6_3/mmc", "property": "optical response and colour of a metal", "method": {"name": "r²SCAN", "program": "dft", "known_error": "In our tests on 21 metals, its reflectance near 633 nm missed the measured one by 4 percentage points in the median, but by 19 to 28 in copper, TiN and AuAl₂, and in an earlier test by 38 in VN."}, "notes": ["The spectrum is that of independent particles, without local fields or spin–orbit coupling. The free electrons' damping isn't calculated, but taken as 0.1 eV. The transitions between bands are smeared by 0.1 eV, and their lifetimes, which would smooth peaks and dips, are left out.", "A reflectance is a flat surface's at normal incidence, and the colour is that of its mirror reflection in daylight. They and ε are means over polarisations. The film is free-standing and has that mean ε, and the sunlight is AM1.5G. The sphere is far smaller than the wavelength, and a value for a range is a mean over photon energy. The dip is the lowest clear local minimum from 390 to 750 nm, and its place is only rough.", "The lowest plasmon is taken as the first energy at which ε₁ rises through zero with an ε₂ under 2, or under 5 if that zero is sharp. The strongest peak of energy loss can lie far higher. Over 8 eV ε₁ often grazes zero, so the plasmon can be many eV wide, and another zero could have counted. Its energy hasn't been tested against measurement."], "values": {"unscreened_plasma_energy_of_free_electrons_eV": 4.07, "least_unscreened_plasma_energy_over_polarisations_eV": 2.21, "polarisation_of_plasmon_and_onset": "across c", "lowest_plasmon_eV": 13.4, "interband_onset_eV": null, "reflectance_percent": {"450 nm": 48, "550 nm": 44, "633 nm": 41, "650 nm": 41}, "permittivity_at_633_nm": {"ε1": 8.8, "ε2": 14}, "dip_in_reflectance": {"wavelength_nm": 640, "reflectance_percent": 41}, "interband_ε2": {"0.5 eV": 37, "0.75 eV": 25, "1 eV": 23, "1.25 eV": 20, "1.5 eV": 18, "2 eV": 14, "3 eV": 16, "5 eV": 13}, "colour_CIELAB": {"L*": 73, "a*": -3, "b*": -4, "C*": 5}, "sunlight_absorbed_by_an_opaque_piece_percent": 49, "daylight_through_a_10_nm_film_percent": 26, "width_of_hyperbolic_range_eV": 0.0, "absorption_of_a_small_sphere_in_water_um2_per_um3": {"400 to 700 nm": 11, "700 to 1350 nm": 6.5}, "mean_interband_ε2_from_800_to_2500_nm": 23}, "structure": {"cell": {"a": 2.885, "c": 13.117}, "sites": [["V", "4f", "1/3", "2/3", 0.5856], ["Al", "2c", "1/3", "2/3", 0.25], ["C", "2a", 0, 0, 0]], "relaxed_in": "r²SCAN", "starting_structure": "a calculated one from the Materials Project"}, "ground_state": {"method": "r²SCAN", "program": "dft", "energy_above_hull_meV_per_atom": 0, "magnetic_order": "none"}, "notes_on_the_results": {"notes": ["The free electrons' plasma energy is 4.07 eV (4.7 across c and 2.2 along c). The plasmon is given for light polarised across c, where the crystal conducts best. That polarisation's ε₁ first rises through zero at 1.59 eV, but with an ε₂ of 14 that is too damped to count as a plasmon. The lowest zero that is sharp, or has little loss, is the plasmon at 13.40 eV.", "Up to 8 eV, the mean ε₂ of the transitions between bands has local peaks of 21 at 2.5 eV, 19 at 4.0 eV and 14 at 6.4 eV. For light polarised across c, the ε₂ of the transitions between bands is already over 1 at 0.3 eV, the lowest energy that is looked at, so no onset is given. A clear window, in which it stays under 1 just above the plasmon, is looked for only where the plasmon lies under 5 eV.", "At 633 nm, by axis, ε is 6.2 + 11i across c and 14 + 19i along c. Depending on the polarisation, it reflects 38% across c and 48% along c, a contrast of 10 points.", "Between 0.5 and 5 eV, a small sphere of it in water absorbs with its most prominent peak at 1.80 eV, where its cross-section for each volume is 10 μm² per μm³ and ε is 3.8 + 12i for the polarisation that absorbs most. By 5 eV that cross-section has risen further, to 34. The sphere's plasmon needs ε₁ near −3.5 and a small ε₂.", "From 0.3 eV, the lowest energy that is looked at, to 1.59 eV, ε₁ is negative for one polarisation and positive for another, and that is the widest of several such stretches. But to count as hyperbolic it has to be larger in size than ε₂ in both, and no such range is 0.05 eV wide. Within that stretch it comes nearest at 0.76 eV, where ε is −22 + 31i across c and 17 + 25i along c."]}, "run_times": {"this_property": ["r²SCAN single point with independent-particle optics (8 atoms, 900 k-points, 52 empty bands): 17 min on 4 vCPUs (Intel Xeon)."]}}